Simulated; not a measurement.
{"formula": "ZnF2", "space_group": "P4_2/mnm", "property": "relaxed structure and ground state", "method": {"name": "r²SCAN+D4", "program": "dft", "in_general": "The crystal is relaxed with density functional theory in a plane-wave PAW code, using r²SCAN+D4, with spin. That is r²SCAN, a meta-GGA functional, with the D4 correction for dispersion forces. DFT starts from a learned potential's guess (PET-MAD or PET-OMat) where that lies near the starting structure, and from the starting structure too where the guess goes far. A few collinear magnetic orders are tried wherever a moment survives, and the relaxation keeps the starting symmetry unless such an order lowers it. All this is at 0 K, for perfectly ordered crystals, without zero-point energy, spin–orbit coupling or a Hubbard U. D4 adds an attraction between pairs of atoms, whose strength goes by their elements, their numbers of neighbours and their estimated charges, and a term for triples. For many elements the pairs' strength can change abruptly with the number of neighbours, which put steps of up to 40 meV per atom in the energies of their measured crystals as we scaled the cells. Such steps turned up with Be, Na, Mg, K, Ca, Cr, Mn, Fe, Co, Ni, Rb, Sr, Tc, Ru, Pd, In, Sn, Cs, Ba, Eu, Re, Os, Tl and Pb, though seldom with some of them. Smaller ones, of up to about 7 meV per atom, also turned up with some of the other elements, most often Mo and W."}, "structure": {"cell": {"a": 4.691, "c": 3.123}, "sites": [["Zn", "2a", 0, 0, 0], ["F", "4f", 0.303, 0.303, 0]], "relaxed_in": "r²SCAN+D4", "starting_structure": "a measured one from the Crystallography Open Database", "before_relaxation": {"space_group": "P4_2/mnm", "cell": {"a": 4.704, "c": 3.134}, "sites": [["Zn", "2a", 0, 0, 0], ["F", "4f", 0.3035, 0.3035, 0]]}}, "values": {"volume_Å3_per_atom": 11.45, "density_g_per_cm3": 5.0, "formation_energy_eV_per_atom": -2.608, "band_gap_eV": 4.28, "least_direct_gap_eV": 4.28, "magnetic_order": "none"}, "measured": ["Measured at 293 K: a = 4.704 Å and c = 3.134 Å (O'Toole and Streltsov, Acta Crystallographica B, 2001; COD 2103615). The relaxed volume is 0.9% smaller. In the measured cell, the relaxed fractional coordinates put every atom within 0.01 Å of its measured place."], "notes_on_the_results": {"notes": ["Relaxed ZnF₂: space group P4_2/mnm, 6 atoms in the primitive cell, 11.45 Å³ per atom, 5.00 g/cm³", "Neighbours: Zn has 6 F (2 at 2.01 and 4 at 2.04 Å) [ZnF₆ octahedron, angles 80 to 100°]. F has 3 Zn (1 at 2.01 and 2 at 2.04 Å). The shortest Zn–Zn distance is 3.12 Å.", "Formation energy: −2.608 eV per atom, from hcp Zn (space group P6_3/mmc) and F₂ molecules.", "Magnetism: no moments survive from a start with parallel spins.", "Band gap (r²SCAN+D4): 4.28 eV, direct, at Γ."]}, "run_times": {"this_calculation": ["r²SCAN+D4 single point, 2 runs (6 atoms): 3 s (512 k-points) and 5 s (128 k-points, spin-polarised) on 4 vCPUs (Intel Xeon).", "r²SCAN+D4 relaxation (6 atoms, 128 k-points, 6 steps): 8 s on 4 vCPUs (Intel Xeon).", "r²SCAN+D4 single point with band energies, 2 runs (6 atoms, 128 k-points): 2 s (bands at 27 k-points) and 15 s (bands at 108 k-points) on 4 vCPUs (Intel Xeon).", "Together these used 2.2 vCPU-minutes."]}}